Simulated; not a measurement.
{"formula": "BaSr2O3", "space_group": "Immm", "property": "point defect", "of": {"defect": "Sr on Ba's site"}, "method": {"name": "r²SCAN supercell at one k-point, searched from several starting structures in PBEsol, corrected for its size, and set against HSE06's band edges", "program": "VASP 6.6.1, with our DFT code for the band edges and the permittivity, and pydefect 0.10.1 for the correction"}, "notes": ["Charges from +2 to −2 were calculated, in a supercell of 54 atoms whose images lie 11.2 Å apart. There, at one mean-value k-point, away from Γ, VASP relaxed 17 defect structures with PBEsol, and then, with r²SCAN, the best at each charge that the defect held. A relaxation stops, often at its first step in the second functional, once it is predicted to gain under 4 meV more in the first or 8 meV in the second, and that gain is counted. One that runs out of steps may have up to 50 meV left. The size correction (after Kumagai and Oba) uses a static permittivity of 24 to 33 by axis.", "O₂ is taken as no richer than at 1000 K and 1 bar, and all else is at 0 K.", "An electron that might trap itself beside it wasn't sought. Only the nearest neighbours are listed, so longer bonds may be left out. HSE06 often makes so wide a gap too narrow, by a few tenths of an eV or, in the widest, by over 2 eV, so levels may lie further from one edge or both than is given, and one just inside the true gap may be missed. The edges' error also passes into the formation energies of charged states, and of those with a shallow or localised carrier.", "The remaining notes are on the crystal's structure and ground state.", "The gap in r²SCAN is typically 20 to 30% too narrow, by our tests."], "caution": "Some of these results are doubtful; see the notes after them.", "values": {"host_band_gap_eV": 3.92, "stable_charges": [0], "transition_levels": [], "formation_energy_with_fermi_level_at_valence_band_top_eV": {"0": -0.24}, "formation_energy_with_fermi_level_in_mid_gap_eV": -0.24, "growth_for_these_energies": {"favours_the_defect": "most", "chemical_potentials_from_elements_at_0_K_eV": {"Sr": -0.43, "Ba": 0.0}, "in_equilibrium_with": ["the phases into which the crystal would decompose, in its place", "solid BaO from the Materials Project", "solid SrO from the Materials Project"]}}, "structure": {"cell": {"a": 3.726, "b": 5.301, "c": 11.267}, "sites": [["Ba", "2a", 0, 0, 0], ["Sr", "4i", 0, 0, 0.3316], ["O", "2d", 0.5, 0, 0.5], ["O", "4j", 0.5, 0, 0.1783]], "relaxed_in": "r²SCAN", "starting_structure": "a calculated one from the Alexandria database"}, "ground_state": {"method": "r²SCAN", "program": "our DFT code", "energy_above_hull_meV_per_atom": 25, "magnetic_order": "none"}, "notes_on_the_results": {"notes": ["Its formation energy is below zero at every Fermi level, so either the crystal takes up this defect in bulk, or a competing phase that would limit it isn't listed.", "Aligned by the mean electrostatic potential, HSE06's valence-band top lies 0.75 eV below r²SCAN's, and its conduction-band bottom 0.34 eV above r²SCAN's, whose gap is 2.84 eV with the supercell's settings. Unless it is said below, a deep level stays put while those edges move, so its depth changes by that edge's shift.", "At a charge of 0, it has 6 O at 2.55 to 2.66 Å, where Ba had 6 O at 2.65 to 2.74 Å. At a charge of +1 the defect has the localised hole. 68% of its orbital is on one O, with 12% on another O and 6% on one Ba, up to 5.2 Å away. The first O's 4 bonds to Sr, of 2.66 Å, lengthen by 0.09 Å, and its 2 bonds to Ba, of 2.67 Å, change by between −0.04 and +0.06 Å.", "These energies put the crystal 25 meV per atom above its competing phases of other formulas, which is within the functional's error, so it is taken as level with them, which narrows the chemical potentials' range or fixes them.", "The following capture's numbers are only for information, and aren't settled, since the energy of one of its two charges isn't. At a charge of +1 the defect can capture an electron from the conduction-band bottom, which frees 3.72 eV. The atoms then move, by 2.1 amu^½ Å in mass-weighted distance, and give 0.82 eV to phonons, so the emission peaks at 2.90 eV. Of that relaxation, 0.48 eV is the correction for the cell's size, mostly for the ions' polarisation beyond it. The motion and its forces are only those within the cell. By the forces that set off that motion, the phonons' mean energy is 37 meV, and so the Huang–Rhys factor is 22. That makes the band 0.41 eV wide at half its height in the cold, and 0.52 eV at 300 K. The two states' parabolas cross 2.6 eV up, which is the classical barrier to capture without light. Any error in HSE06's gap passes into these energies.", "A hole traps itself beside it by 0.21 eV, and in the perfect crystal by 0.24 eV, so the defect hardly binds it, and the energy and levels at a charge of +1 aren't counted.", "These numbers aren't settled, and are only for information. With the Fermi level at the valence-band top, the formation energy came out at 0.68 eV at a charge of +2 and −0.45 eV at +1. A localised carrier's energy is from an orbital of the distorted cell without it, and moves with its band edge from r²SCAN to HSE06. Counted from the valence-band top, the runs put the level (+1/0) at 0.21 eV.", "Another form of this crystal is 4 meV per atom lower, so this one may be unstable to a distortion that this supercell can't hold."], "on_the_method": {"known_error": "This sort of defect wasn't checked systematically, but donors' levels deeper than 0.1 eV were 0.4 eV from measured ones on average, and anion vacancies' 0.6 eV; formation energies were 0.5 eV off for Schottky and Frenkel pairs, nearly all in halides, and a like calculation of neutral oxygen vacancies was 0.8 eV off."}}, "run_times": {"this_property": ["Our DFT code, r²SCAN single point (6 atoms, 72 k-points): 7 s on 4 vCPUs (AMD EPYC).", "Our DFT code, HSE06 single point with band energies (6 atoms, 72 k-points, bands at 1 k-point): 9 s on 16 vCPUs (AMD EPYC).", "Our DFT code, r²SCAN single point with band energies (6 atoms, 243 k-points, bands at 4 k-points): 8 s on 4 vCPUs (AMD EPYC).", "Our DFT code, r²SCAN DFPT Γ-point phonons, permittivity and Born charges with their ground state (6 atoms, 135 k-points, further k-points of its own for the field's response): 19 s on 16 vCPUs (AMD EPYC).", "pydefect, finite-size charge corrections, 18 runs: 2 to 4 s each on 4 vCPUs (AMD EPYC), summing to 52 s.", "Its runs, timed or not, include those on the perfect crystal, and any on an element, but not those behind its hull of competing phases."]}}